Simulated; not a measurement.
{"formula": "C15H17FN2O2", "space_group": "P-1", "property": "Bader charges", "method": {"name": "r²SCAN+rVV10, with Bader's analysis of the density", "program": "our DFT code", "known_error": "In our tests on over 100 crystals, our DFT code's and VASP's mean charges of an element differed by 0.01 e in the median, and by about 0.3 e at most, in perchlorates, where our DFT code's match a calculation with all the electrons."}, "notes": ["Sites are numbered by element in the order of the structure's list, and are given only where an element's atoms differ by 0.05 e or more.", "A Bader charge is not an oxidation state: in a salt it's usually smaller, and in an alloy it also counts how the atoms share the space.", "Our own script averages the atoms' charges, and gives any maximum of the density on a bond between two like atoms of a non-metal or metalloid to those atoms.", "The remaining notes are on the crystal's structure and ground state.", "In a crystal of molecules, the gap in r²SCAN+rVV10 was typically 35 to 45% narrower than by G₀W₀ in our tests."], "values": {"mean_charges_e": {"C": 0.27, "H": 0.05, "O": -1.2, "N": -0.9, "F": -0.69}, "charges_of_unlike_sites_e": {"C1": 0.0, "C2": 0.45, "C3": 0.5, "C4": 0.41, "C5": -0.01, "C6": -0.01, "C7": 0.03, "C8": 1.59, "C9": 0.01, "C10": -0.02, "C11": 0.43, "C12": -0.04, "C13": 0.71, "C14": -0.04, "C15": 0.0, "H1": 0.05, "H2": 0.04, "H3": 0.02, "H4": 0.08, "H5": 0.02, "H6": 0.04, "H7": 0.06, "H8": 0.04, "H9": 0.06, "H10": 0.04, "H11": 0.05, "H12": 0.09, "H13": 0.06, "H14": 0.04, "H15": 0.08, "H16": 0.06, "H17": 0.05, "O1": -1.14, "O2": -1.25, "N1": -0.98, "N2": -0.82}, "mean_basin_volumes_Å3": {"C": 9.2, "H": 6.5, "O": 15.4, "N": 12.6, "F": 14.8}}, "structure": {"cell": {"a": 9.324, "b": 9.333, "c": 9.453, "alpha": 112.16, "beta": 92.31, "gamma": 117.78}, "sites": [["C", "2i", 0.0132, 0.1465, 0.4316], ["C", "2i", 0.0093, 0.7965, 0.9791], ["C", "2i", 0.0413, 0.6946, 0.3262], ["C", "2i", 0.0706, 0.2757, 0.5929], ["C", "2i", 0.1576, 0.9482, 0.6462], ["C", "2i", 0.172, 0.3383, 0.1121], ["C", "2i", 0.1583, 0.1436, 0.3878], ["C", "2i", 0.1666, 0.0316, 0.2369], ["C", "2i", 0.209, 0.7875, 0.4033], ["C", "2i", 0.2658, 0.9132, 0.5633], ["C", "2i", 0.2944, 0.2665, 0.5214], ["C", "2i", 0.3118, 0.7022, 0.7676], ["C", "2i", 0.3717, 0.6261, 0.8521], ["C", "2i", 0.4754, 0.7513, 0.0188], ["C", "2i", 0.4709, 0.3127, 0.5501], ["H", "2i", 0.0744, 0.7299, 0.9938], ["H", "2i", 0.0765, 0.8812, 0.922], ["H", "2i", 0.1777, 0.4236, 0.2318], ["H", "2i", 0.2039, 0.05, 0.768], ["H", "2i", 0.2389, 0.2711, 0.1216], ["H", "2i", 0.2362, 0.4237, 0.055], ["H", "2i", 0.2253, 0.7374, 0.8239], ["H", "2i", 0.25, 0.6117, 0.6425], ["H", "2i", 0.2942, 0.7638, 0.337], ["H", "2i", 0.3984, 0.9861, 0.6223], ["H", "2i", 0.402, 0.7984, 0.0892], ["H", "2i", 0.4205, 0.8279, 0.7809], ["H", "2i", 0.4167, 0.1286, 0.9789], ["H", "2i", 0.4435, 0.5549, 0.445], ["H", "2i", 0.4832, 0.2109, 0.4561], ["H", "2i", 0.5179, 0.6858, 0.0693], ["H", "2i", 0.51, 0.3222, 0.6653], ["O", "2i", 0.0129, 0.9124, 0.1341], ["O", "2i", 0.2939, 0.0395, 0.2012], ["N", "2i", 0.2412, 0.3476, 0.6415], ["N", "2i", 0.3451, 0.4645, 0.7966], ["F", "2i", 0.0125, 0.4226, 0.8295]], "relaxed_in": "r²SCAN+rVV10", "starting_structure": "a measured one from the Crystallography Open Database"}, "ground_state": {"method": "r²SCAN+rVV10", "program": "our DFT code", "energy_above_hull_meV_per_atom": 220, "magnetic_order": "none"}, "notes_on_the_results": {"notes": ["The remaining notes are on the crystal's structure and ground state.", "Its volume ends 9% smaller than in the measured structure from which it began. The calculation leaves out thermal and zero-point expansion."]}, "run_times": {"this_property": ["Our DFT code, r²SCAN+rVV10 single point with Bader charges (74 atoms, 4×4×4 k-mesh): 43 s on 16 vCPUs (AMD EPYC)."]}}